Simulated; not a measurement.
{"formula": "MgMn2O4", "space_group": "I4_1/a", "property": "magnetocrystalline anisotropy and orbital moments", "method": {"name": "r²SCAN with spin–orbit coupling, in the projected form, by second variation, without the spins' canting", "program": "dft", "known_error": "Our tests hardly cover such a crystal, and so don't give its error. r²SCAN has no unique form for spins that can tilt. On 60 random magnets with small cells, in the DFT code but with older PAW data and coarser k-meshes, the spin–orbit part in its multicollinear form, which we trust less, differed from the projected form's by a median of 21%, and had the other sign for 6."}, "notes": ["These values belong to the calculated collinear order, which may well not be the real one, and another order would have others.", "In the calculated order, spins are opposed in all of the Mn–Mn pairs at 2.96 Å and in none at 3.05 Å. The real crystal's pattern can be another.", "None of the insulators with first-row d³ or high-spin d⁵ ions that we set against measurement had a measured anisotropy over 0.3 meV per magnetic atom. Where the calculated one was larger, PBE and r²SCAN have differed by as much as a factor of two or three.", "The anisotropy is for 0 K, and includes the dipolar energy. We haven't tested the orbital moments against measurements.", "The remaining notes are on the crystal's structure and ground state.", "In our tests on oxides, the gap in r²SCAN with a U missed measured ones by 0.5 eV on average, and was about as often too wide as too narrow.", "r²SCAN+U can choose the wrong magnetic order, or give one to a crystal that really has none."], "caution": "Some of these results are doubtful; see the notes after them.", "values": {"anisotropy_constant_MJ_per_m3": -2.3, "anisotropy_energy_meV_per_magnetic_atom": -0.54, "easy_plane_at_right_angles_to": "c", "direction_is_clear_of_the_known_error": null, "orbital_moments_μB": {"spins along c": {"Mn": 0.001}, "spins along a": {"Mn": -0.012}}}, "structure": {"origin_choice": 2, "cell": {"a": 6.098, "c": 8.138}, "sites": [["Mg", "4a", 0, 0.25, 0.125], ["Mn", "8d", 0, 0, 0.5], ["O", "16f", 0.0294, 0.0146, 0.7343]], "relaxed_in": "r²SCAN+U (U = 1.7 eV on Mn)", "starting_structure": "a calculated one from the Materials Project"}, "ground_state": {"method": "r²SCAN+U", "program": "dft", "energy_above_hull_meV_per_atom": 18, "magnetic_order": "antiferromagnetic"}, "notes_on_the_results": {"notes": ["These values may be far off, even in sign, since it is an insulator whose Mn has 4 of one spin's d orbitals, and none of the other's, over 80% full.", "Spin–orbit coupling is added to the collinear state by second variation. In r²SCAN the spin moments within atomic spheres are Mn ±3.26, O ±0.06 μB. This calculation leaves out the U, so its moments and gap differ from the ground state's. Without spin–orbit coupling, and on a rough k-mesh, the gap is about 1.1 eV.", "The spins come out lying in the plane at right angles to c. Along c they cost 0.54 meV per magnetic atom more, so K = −2.30 MJ/m³.", "In meV per magnetic atom, the energy along a less that along c is made of −0.47 from spin–orbit coupling in second variation and −0.07 from the dipolar fields between the atoms (without a sample's shape). Half the change in each element's spin–orbit energy is Mg +0.00, Mn −0.49, O +0.02. That splits what two elements cause together equally between them, and would add up to the first part if second order were exact.", "Orbital moments are means over a site's atoms, projected on orthogonalised (Löwdin) atomic orbitals, in second variation, and positive where parallel to the atom's spin.", "The dipolar part is summed over the spin density of the run without spin–orbit coupling. It leaves out each atom's field on itself, taking an atom to be all the points that lie nearest to it. With touching spheres as the atoms, it would be −0.08 meV per magnetic atom, in place of −0.07.", "In its projected form, r²SCAN sees the spin density only along the direction that is being tested, so a tilt of the spins away from that direction has no exchange field. Symmetry lets the spins cant when they lie along some of these directions. The projected form leaves out the energy of that canting, which can exceed the whole anisotropy, and reverse its sign. Second variation in the multicollinear form, which includes canting but can also give an ion a false anisotropy, above all one of spin ½, would make the whole energy along a less that along c −0.61 meV per magnetic atom, in place of −0.54.", "The finest k-mesh has 512 points, with a smearing of 0.05 eV. The directions are compared by their free energies at that smearing. The PAW data and the cutoff, of 594 eV, are the defaults of the DFT code.", "The remaining notes are on the crystal's structure and ground state.", "The crystal lies 18 meV per atom above another structure of this formula, a measured one (COD 1528844) in space group I4_1/amd.", "In rougher runs, whose k-points may differ, another magnetic order lies only 0.8 meV per Mn below the one that is given, and has a gap in r²SCAN+U that is about 0.4 eV wider."]}, "run_times": {"this_property": ["r²SCAN single point (14 atoms, 4×4×4 k-mesh, spin-polarised): 11 s on 4 vCPUs (Intel Xeon).", "NumPy and SciPy, dipolar sum over the spin density: 6 s on 4 vCPUs (Intel Xeon).", "r²SCAN single point with force-theorem magnetic anisotropy, continued from the converged state, 2 runs (14 atoms, 4×4×4 k-mesh, 8×8×8 k-mesh for the non-self-consistent bands, spin-polarised): 2.7 to 3.5 min each on 4 vCPUs (Intel Xeon).", "Together these used 26 vCPU-minutes."]}}